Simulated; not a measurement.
{"formula": "Pm6ReO12", "space_group": "R-3", "property": "refractive index and optical absorption", "method": {"name": "r²SCAN by independent particles, moved to HSE06's gap, without excitons, local fields, phonons or spin–orbit coupling", "program": "our DFT code", "known_error": "We have no test on magnets or with 4f electrons held in the core, and in our tests on 54 other crystals with direct gaps over 1.2 eV, it missed the refractive index measured below the gap by 3% on average."}, "notes": ["The shift exceeds the gap that it corrects, so the strength of the absorption near the edge is uncertain. Where that absorption is strong, the index is uncertain too, even at long wavelengths. In a magnet one shift for all transitions is crude, and those within an ion's own shell, which colour many such crystals, are missing. If p, d or f levels of Re form a band edge, spin–orbit coupling mixes them, which can brighten a weak or forbidden transition, though not one that parity forbids. The 4f electrons of Pm are held in the core, so every transition from or to them is missing, and the real crystal can absorb light below these onsets.", "Spin–orbit coupling, which is left out, may change the gap and this spectrum.", "Spin–orbit coupling, which is left out, may lower the onsets.", "The onsets share the error of HSE06's gap. In our one test on a magnet of a 4d or 5d metal HSE06's gap was about 2 eV wider than the measured one, and in 44 magnetic insulators of 3d metals it missed by 0.7 eV on average.", "Coordinates of k are in the reciprocal axes of the conventional cell.", "The remaining notes are on the crystal's structure and ground state.", "Pm is calculated as trivalent, with its 4f electrons held in the core, so their moment and levels are left out. Its PAW file is pslibrary's, regenerated with an added f projector that was set by agreement with VASP.", "The ground state's values with spin–orbit coupling are our DFT code's without it, plus the changes that VASP finds in r²SCAN, since our DFT code can't add it with our PAW files that hold 4f electrons in the core.", "The magnetic orders were compared without spin–orbit coupling, which is strong on Re, and can change which is lowest.", "r²SCAN can choose the wrong magnetic order, or give one to a crystal that really has none."], "caution": "Some of these results are doubtful; see the notes after them.", "values": {"refractive_index_at_long_wavelengths": 2.09, "electronic_permittivity": 4.38, "refractive_index_at_589_nm": 2.12, "refractive_index_at_589_nm_by_polarisation": {"across c": 2.13, "along c": 2.1}, "birefringence_at_long_wavelengths": 0.045, "birefringence_at_589_nm": 0.033, "abbe_number": null, "onset_of_direct_absorption_at_1_per_μm_eV": 1.73, "onset_above_band_gap_eV": 0.09, "onset_of_direct_absorption_at_10_per_μm_eV": 3.93, "direct_absorption_at_589_nm_per_μm": 0, "efficiency_of_an_ideal_solar_cell_0.5_μm_thick_by_direct_absorption_percent": 7.5}, "structure": {"cell": {"a": 10.067, "c": 9.623}, "sites": [["Pm", "18f", 0.0458, 0.2564, 0.6454], ["Re", "3a", 0, 0, 0], ["O", "18f", 0.0364, 0.2257, 0.4028], ["O", "18f", 0.0404, 0.1803, 0.8931]], "relaxed_in": "r²SCAN", "starting_structure": "a calculated one from the Open Quantum Materials Database"}, "ground_state": {"method": "r²SCAN", "program": "our DFT code", "energy_above_hull_meV_per_atom": 8, "magnetic_order_without_4f_moments": "ferromagnetic", "kind_of_order_is_decided_in_this_method": false}, "notes_on_the_results": {"notes": ["Every transition is moved up by 1.18 eV, which makes the least direct gap 1.65 eV, as in HSE06. That is also its band gap, to within 0.02 eV.", "The transition across r²SCAN's least direct gap, at the zone-boundary point k = (0.5, 0, 0.5), is forbidden or nearly so: its Kane energy 2|p|²/m is under 0.01 eV. No transition at that point up to 3.0 eV higher has a mean Kane energy of 1 eV.", "The polarisations' onsets lie close together: their spread, from where one reaches 1 per μm to where all do, is 0.01 eV.", "Up to 9 eV, the mean ε₂, smoothed by 0.1 eV, has peaks of 0.35 at 1.8 eV and 3.2 at 4.6 eV.", "The mean index rises by 0.0990 from 656 to 486 nm, for an Abbe number of 11.3, which doesn't count, since the crystal absorbs at or near those wavelengths.", "Sunlight (AM1.5G) offers 24.4 mA/cm² above the band gap of 1.64 eV, of which a film 500 nm thick on a mirror, with no reflection at its front, absorbs 6.3. With only the radiative loss of a perfect absorber with that gap, a film's efficiency would be 7.5%. That is as uncertain as the absorption near the edge.", "HSE06 can hold up moments and open a false gap in a compound of a 4d or 5d metal that is really a metal, as many ruthenates and molybdates are.", "The remaining notes are on the crystal's structure and ground state.", "The magnetic order is undecided, since the lowest states are too close to rank with confidence.", "Without a U, the gap in r²SCAN of a compound with moments on an open d shell can be several times too narrow."]}, "run_times": {"this_property": ["Our DFT code, HSE06 single point with band energies (19 atoms, 28 k-points, bands at 3 k-points, spin-polarised): 3.6 min on 16 vCPUs (Intel Xeon).", "Our DFT code, r²SCAN single point with independent-particle optics (19 atoms, 160 k-points, 172 bands, k·p interpolation between the k-points, spin-polarised): 61 s on 16 vCPUs (Intel Xeon).", "Our DFT code, r²SCAN single point with independent-particle optics (19 atoms, 160 k-points, 1 k-point for the optics, 58 empty bands, spin-polarised): 30 s on 16 vCPUs (Intel Xeon).", "Together these used 81 vCPU-minutes."]}}